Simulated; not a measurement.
{"step": "Mo(CH2CHCH2)Cp(CO)2* → Mo(CH2CHCH2)(CO)2* + (Cp)*", "covered_by": "CH2CHCH2*, 3 in the cell, or 1.8 a nm²", "abbreviations": {"Cp": "cyclopentadienyl, C5H5"}, "face": "Mo(321)", "about": "Part of a network of reactions for the thermal atomic layer deposition of Mo on itself. The slab was cut from the crystal at rev-vdW-DF2's lattice (a = 3.149 Å), and is 8.2 Å thick, with its lowest 45% of atoms held. It has narrow (110) terraces, between close-packed steps. In rev-vdW-DF2's tests of this slab with Cl, CO and an adatom, a finer k-mesh than the energies' moved an energy of adsorption by up to 0.02 eV (0.9%), a wider cell (where the site was the same) by 0.010 eV (0.5%), and more held layers by 0.007 eV (0.4%), where the percentages are of those energies' mean size.", "method": "Plane-wave PAW DFT in our DFT code. rev-vdW-DF2 made the structures and vibrations, from starts that learned potentials proposed, and r²SCAN+rVV10, optB88-vdW and RPBE are single points on those structures. optB88-vdW is close kin to rev-vdW-DF2, so their agreement shows little. RPBE has no dispersion, so it binds large fragments too weakly, to the slab and to each other. A star marks what is adsorbed. Energies are electronic, with no zero-point energy unless they say so. PET-MAD ran with D3 dispersion. The slab is Mo99, with its lowest 45 atoms held, in a cell of 1.67 nm² by 25 Å, with a dipole correction. Its k-mesh is 2×2 shifted for structures and 2×2 shifted for energies, which are extrapolated from a Gaussian smearing of 0.2 eV. Each energy had a search for lower electronic states. rev-vdW-DF2's also tested for a magnet, and the other methods have spin only where it found one. In a bond or a structure the slab's atoms are marked (s) and the layer's (l), and z is from the slab's highest atom under the layer alone. Atoms count as bonded within 1.22 times the sum of their covalent radii plus 0.1 Å, and hollows of different stacking aren't told apart. Wavenumbers are with the slab held still, so by the reduced mass the stretch of a bond to one of its atoms is too low, by up to about half where that atom is much the lighter. The layer is held still too, so the stretch of a heavy atom's bond to one of its light atoms can be several times too low. The layer's copies are spectators, and whatever the equation names is added to them. Every structure has that same count, which stay whole on the slab but are arranged anew, and its energy is taken against the layer alone, as its own search arranged it, which needn't be the lowest way. What is added can squeeze the spectators into the rest of a small cell, which can cost more than on a wide face at this coverage. Only a metal atom that is added, bare or in a complex, may bond to spectators, and not if one of its ligands is their like. Any other bond to one counts as another species, and so as another step. Whether such a layer would form, or last at a process's temperature, isn't tested here. Each reactant and product is at its lowest found, in a cell of its own with the whole layer. But Mo(CH2CHCH2)Cp(CO)2* was sought by landing the free molecule, so a lower form may lie behind a barrier. A path may pass through such a form, and the values still count from the given one.", "the_layer_alone_in_rev-vdW-DF2": {"copies_by_their_bonds": {"C to 1 Mo; C to 2 Mo (×2)": 3}}, "search": "The learned potential PET-MAD began 32 scans, tried tops in 64 further arrangements of the spectators, and refined the lowest. A further search put DFT's top on the clean face among the spectators. DFT tried only the lowest few paths, and a lower one may exist. Moves between sites, of the spectators too, are taken to be faster than the step.", "known_errors": ["Against 15 barriers of small molecules on Ru, Rh, Ir and NiAl, derived from measurements (three are those of functionals that match molecular beams, one of them RPBE), the mean absolute error was 0.41 eV (46% of the mean size) in rev-vdW-DF2, 0.50 (55%) in r²SCAN+rVV10, 0.35 (39%) in optB88-vdW and 0.16 (18%) in RPBE. On average rev-vdW-DF2 put the 7 from the gas 0.56 eV (77%) too low, the 5 splittings on the surface 0.29 eV (31%) too low and the 3 recombinations 0.28 eV (22%) too high. In rev-vdW-DF2, 29 differences between them of over 0.2 eV (0.87 on average) were 58% off, and 86% had the right sign. So rev-vdW-DF2 missed our pass mark (0.2 eV and 25%, with differences under 50% off and 85% right in sign). RPBE met it. Trends between faces are barely tested. No measured case had a halogen, a precursor or a large ligand, or was on Mo or a silicide.", "In all 26 whole reactions that were checked against tabulated enthalpies (of metal halides, carbonyls and RuO₄), all four methods put the way from the gaseous precursor to the film too far uphill, by a mean 1.6 to 1.9 eV a molecule (47% to 57% of the mean size). Their spread doesn't show this error, and how it's shared among the steps is unknown.", "That check is of clean faces. Among spectators only two values were checked, water's binding among O on Ru and CO's barrier to burning among O on Rh (with 0.44 of a layer, against the measured 0.5), and the mean absolute error was 0.18 eV (20% of the mean size) in rev-vdW-DF2, 0.33 (37%) in r²SCAN+rVV10, 0.18 (21%) in optB88-vdW and 0.27 (30%) in RPBE. These are too few for a pass.", "A lower arrangement may exist. A fragment that is no step's reactant has seldom had such a start.", "Of 161 random states and tops on covered faces, a search twice as long from another seed found one lower by over 0.1 eV for 29 (18%), by 1.12 eV at most, and only a higher one for 25. It found one for 1 of the 2 that had none.", "In 14 random cases with no spin in the narrower cells, VASP's r²SCAN+rVV10 gave the saddles' heights over their two ends within 0.008 eV of this program's on average (1.0% of their mean size), and 0.04 eV at worst."], "outcome": "The top is a saddle that was converged on DFT's forces, with a negative curvature along its mode. DFT relaxations from its two sides gave the structures before and after it. Those could stop at 0.05 eV/Å, so either may be a shelf and no true minimum.", "top_above_the_reactants_eV": {"covered": {"rev-vdW-DF2": 0.64, "r²SCAN+rVV10": 0.69}, "clean": {"rev-vdW-DF2": 0.53, "r²SCAN+rVV10": 0.59, "optB88-vdW": 0.51, "RPBE": 0.44}}, "top_above_the_free_molecule_eV": {"covered": {"rev-vdW-DF2": -4.57, "r²SCAN+rVV10": -5.16, "optB88-vdW": -4.07, "RPBE": -0.56, "range": "4.60 eV, 128% of their mean size (1.09 eV without RPBE)", "signs": "agree"}, "clean": {"rev-vdW-DF2": -5.16, "r²SCAN+rVV10": -5.76, "optB88-vdW": -4.66, "RPBE": -1.91}}, "rise_of_the_top_from_the_clean_face_eV": {"rev-vdW-DF2": 0.58, "r²SCAN+rVV10": 0.6, "optB88-vdW": 0.59, "RPBE": 1.36, "range": "0.78 eV, 100% of their mean size (0.02 eV without RPBE)", "signs": "agree"}, "entrance": "PET-MAD pressed the molecule through the layer onto the slab and lifted it off in several ways, and DFT relaxed only the highest point of the lowest one or two, with the height of its centre held and springs that keep its bonds from stretching far, which can raise it. A point whose layer then moved by over 0.8 Å is passed over, so the easiest way in may be lower. It lay 4.7 Å from the slab, and at -0.21 eV against the free molecule in rev-vdW-DF2. So no clear barrier over the gas was seen, but the potential may hide one further in. The layer moved by up to 0.3 Å in that relaxation, so a point further in may lie higher.", "rates": {"about": "By transition-state theory, at kT/h over the highest in free energy of the top and the two sides, with no tunnelling, diffusion or count of equivalent paths. Where two fragments meet, a constant is per site, and is to be multiplied by both coverages. The adsorbate's atoms vibrate harmonically on a rigid slab, with imaginary modes and those under 50 cm⁻¹ raised to that, which understates the entropy of what is loosely bound. They leave out the layer's own vibrations and the entropy of its arrangements. The products apart have no energy here, so no rise to them is counted.", "°C": [200, 300, 400], "forward": {"rev-vdW-DF2_zero_point_change_to_the_top_eV": -0.06, "rev-vdW-DF2_prefactor_over_the_top_at_300_°C_per_s": "8.6e+12", "log10_rate_constant_per_s": {"rev-vdW-DF2": [6.6, 7.8, 8.6], "r²SCAN+rVV10": [6.1, 7.3, 8.2], "optB88-vdW": [7.1, 8.2, 8.9], "RPBE": [6.0, 7.3, 8.2], "range": [1.1, 0.9, 0.7], "range_without_RPBE": [1.0, 0.9, 0.7]}}, "from_the_gas": {"about": "Of an ideal gas that is trapped at every collision, and then either leaves or takes this step, on 15 sites a nm². It assumes a free way to where the path begins, which may be a ready hole in the layer, so the real chance may be orders of magnitude lower.", "collisions_per_site_and_s_at_10_Pa": [5000.0, 4600.0, 4200.0], "log10_chance_per_collision_if_the_way_in_is_free": {"rev-vdW-DF2": [0.0, 0.0, 0.0], "r²SCAN+rVV10": [0.0, 0.0, 0.0], "optB88-vdW": [0.0, 0.0, 0.0], "RPBE": [-0.1, -0.8, -1.8], "range": [0.1, 0.8, 1.8], "range_without_RPBE": [0.0, 0.0, 0.0]}}}, "in_rev-vdW-DF2": {"apart": {"Mo(CH2CHCH2)Cp(CO)2*": "Mo to 6 Mo; C to 3 Mo (×3); H to 1 Mo (×3); C to 1 Mo (×6); C to 2 Mo; O to 1 Mo (×2)"}, "along_the_path": {"before": {"eV_against_the_top_on_the_structures_mesh": -0.46, "parting_Mo1–C16_Å": 2.6, "bonded": "Mo to 6 Mo; C to 3 Mo (×2); H to 1 Mo (×3); C to 1 Mo (×6); C to 2 Mo (×2); O to 1 Mo"}, "top": {"eV_against_the_top_on_the_structures_mesh": 0.0, "parting_Mo1–C16_Å": 3.28, "bonded": "Mo to 6 Mo; C to 3 Mo (×2); H to 1 Mo (×3); C to 1 Mo (×5); C to 2 Mo (×3); O to 1 Mo"}, "after": {"eV_against_the_top_on_the_structures_mesh": -0.24, "parting_Mo1–C16_Å": 3.84, "bonded": "Mo to 6 Mo; C to 3 Mo (×3); H to 1 Mo (×3); C to 1 Mo (×5); C to 2 Mo (×2); O to 1 Mo"}}, "at_the_top": {"bonds_to_the_slab_Å": {"Mo1–Mo(s)": [2.59, 2.65, 2.82, 2.95, 2.98, 3.05], "C2–Mo(s)": [2.26, 2.27, 2.42], "H3–Mo(s)": [2.12], "H4–Mo(s)": [1.98], "C5–Mo(s)": [2.44], "C7–Mo(s)": [2.43], "H9–Mo(s)": [2.05], "C10–Mo(s)": [2.49, 2.65], "C12–Mo(s)": [2.42, 2.45], "C14–Mo(s)": [2.26], "C16–Mo(s)": [2.41], "C18–Mo(s)": [2.25], "C20–Mo(s)": [2.14, 2.26, 2.3], "O21–Mo(s)": [2.11], "C22–Mo(s)": [2.04, 2.25]}, "own_bonds_Å": {"C2–H4": 1.19, "Mo1–C5": 2.46, "C2–C5": 1.48, "Mo1–C7": 2.21, "C5–C7": 1.48, "C7–H9": 1.16, "C10–C12": 1.5, "C12–C14": 1.47, "C14–C16": 1.42, "C10–C18": 1.48, "C16–C18": 1.46, "Mo1–C20": 2.15, "C20–O21": 1.32, "Mo1–C22": 2.45, "Mo1–O23": 2.28, "C22–O23": 1.24}, "bader_charge_e": -3.27, "bader_charges_e": {"Mo1": 0.79, "C2": -0.51, "C5": -0.2, "C7": -0.38, "C10": -0.25, "C12": -0.28, "C14": -0.17, "C16": -0.15, "C18": -0.24, "C20": -0.13, "O21": -1.08, "C22": 0.29, "O23": -1.14}, "work_function_eV": {"the_layer_alone": 3.95, "with_it": 3.78}, "wavenumbers_cm-1": "75i 79 132 157 162 168 176 187 217 222 254 270 280 287 305 306 312 361 367 376 392 406 426 453 470 490 516 549 612 620 670 671 696 713 752 827 840 856 891 895 903 985 987 1004 1028 1052 1073 1117 1124 1149 1184 1209 1260 1273 1302 1329 1365 1370 1462 1932 2286 2547 2959 2988 2999 3018 3056 3082 3102", "to_the_nearest_spectators_Å": ["H13–H(l) 1.89", "H9–H(l) 2.58", "C22–C(l) 2.97"], "structure_Å": "Mo1 0.00 0.00 0.70; C2 -3.35 -1.16 0.50; H3 -4.36 -1.15 1.03; H4 -3.15 -2.33 0.41; C5 -2.28 -0.64 1.38; H6 -2.60 0.07 2.15; C7 -1.18 -1.53 1.78; H8 -0.85 -1.43 2.82; H9 -1.48 -2.65 1.66; C10 4.50 -2.32 1.53; H11 5.50 -2.60 1.89; C12 3.38 -3.31 1.50; H13 3.54 -4.39 1.57; C14 2.22 -2.73 2.17; H15 1.41 -3.30 2.61; C16 2.48 -1.35 2.36; H17 1.87 -0.64 2.93; C18 3.86 -1.06 1.98; H19 4.42 -0.26 2.48; C20 1.56 1.43 0.32; O21 2.22 2.29 1.08; C22 -1.06 2.15 1.19; O23 -0.70 1.56 2.22; Mo(s) 1.90 0.40 -1.52; Mo(s) -0.48 -0.99 -1.65; Mo(s) -0.26 2.09 -0.91; Mo(s) -2.56 0.56 -0.73; Mo(s) -0.29 -2.96 0.02; Mo(s) 1.98 -1.91 0.07; Mo(s) -2.89 -2.33 -1.56; Mo(s) -5.05 -0.60 -0.89; Mo(s) 4.02 -3.42 -0.83; Mo(s) 4.43 -0.44 -0.10; Mo(s) 2.17 3.32 -0.75; Mo(s) -2.16 3.50 0.13; H(l) 5.33 -4.99 1.63; H(l) -2.52 -4.99 1.84; C(l) -3.76 2.90 2.19"}}, "doubts": ["Some of these results are doubtful; see the notes after them."], "notes_on_the_results": {"doubts": ["Mo(CH2CHCH2)Cp(CO)2* has a ring that lies on the surface, and holds its Mo by only one carbon, so it's well on the way to splitting.", "Mo(CH2CHCH2)Cp(CO)2* on the clean face has a ring that lies on the slab, and holds its Mo by only one carbon, so it's well on the way to splitting.", "In rev-vdW-DF2 1 of 5 starts of Mo(CH2CHCH2)Cp(CO)2* on the clean face didn't stay as they were. The lowest of those became MoCp(CO)2* + CH2CHCH2*, 0.60 eV above the given state, which may be short-lived."]}, "run_times": ["a search for a fragment's layers with the learned potential PET-MAD (203 atoms): 6,594 s on 16 vCPUs (Intel Xeon).", "anneals by molecular dynamics, and relaxations with a learned potential, and not DFT (123 atoms): 60 s on one shared H100.", "relaxations with a learned potential, and not DFT (123 atoms): 4 s on one shared H100.", "rev-vdW-DF2 relaxation of a slab in our DFT code, 5 runs (123 atoms): 245 to 671 s each on 16 vCPUs (AMD EPYC, Intel Xeon).", "rev-vdW-DF2 single point on a slab in our DFT code, with a search for lower electronic states, 4 runs (123 to 146 atoms): 55 to 886 s each on 16 vCPUs (AMD EPYC, Intel Xeon).", "a search for a fragment's poses with the learned potential PET-MAD (122 atoms): 4,320 s on 16 vCPUs (Intel Xeon).", "a search for a step's saddles with the learned potential PET-MAD, 3 runs (122 to 146 atoms): 1,611 to 3,985 s each on 16 vCPUs (Intel Xeon).", "a search for a fragment's poses among spectators with the learned potential PET-MAD (146 atoms): 2,371 s on 16 vCPUs (Intel Xeon).", "rev-vdW-DF2 search for a saddle and its ends in our DFT code, with the learned potential PET-MAD choosing the steps, 3 runs (146 atoms): 1,044 to 1,864 s each on 16 vCPUs (AMD EPYC, Intel Xeon).", "r²SCAN+rVV10 single point on a slab in our DFT code, with a search for lower electronic states, 2 runs (123 to 146 atoms): 242 to 272 s each on 16 vCPUs (AMD EPYC).", "optB88-vdW single point on a slab in our DFT code, with a search for lower electronic states, 2 runs (123 to 146 atoms): 111 to 557 s each on 16 vCPUs (AMD EPYC, Intel Xeon).", "RPBE single point on a slab in our DFT code, with a search for lower electronic states, 2 runs (123 to 146 atoms): 47 to 55 s each on 16 vCPUs (AMD EPYC).", "rev-vdW-DF2 relaxation of a held top in our DFT code, with the learned potential PET-MAD choosing the steps (146 atoms): 236 s on 16 vCPUs (AMD EPYC).", "rev-vdW-DF2 force constants of an adsorbate by finite differences in our DFT code, 4 runs (146 atoms): 1,238 to 1,521 s each on 16 vCPUs (AMD EPYC)."]}